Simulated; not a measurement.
{"formula": "HfMn2", "space_group": "P6_3/mmc", "property": "orbital make-up of the electronic states", "method": {"name": "r²SCAN, with Löwdin's projections of the states", "program": "our DFT code", "known_error": "In our tests on 61 crystals, our DFT code and VASP agreed within 0.05 eV on a centre and 1 point on a share nine times in ten, but another choice of orbitals often changes a share by 10 to 60% of itself, and typically moves a centre by 0.1 eV, or by 0.3 for an early metal's d and 0.7 for a metal's p."}, "notes": ["Our DFT code projects the states on free atoms' orbitals, made orthogonal by Löwdin's method, and our own script averages over energy, so counts and shares are approximate.", "A shell's centre is the mean energy of the middle 80% of its filled states, over all its element's atoms, and its marks are the means around their 10% and 90% points. Its count includes its share of the bonds, so a formally empty shell has one too.", "Energies are from the Fermi level, and states are counted down to −12 eV, or −17 for Hf 5d. A shell may have gaps between its marks, so its centre is a mean and needn't be a level. Weight in a distant band can pull a mark far out, and the centre too.", "Densities of states are of both spins, and are converged to about 5%, except beside narrow peaks and in dips. Those at the Fermi level are averaged over about 0.1 eV, so beside a steep edge they take in its tail.", "The rest of the states lies in shells that aren't named, such as most elements' outer s, or in no orbital, as between the atoms. Most metals' empty p shells aren't projected on, so their neighbours' counts and shares take in part of that weight.", "These states are calculated without spin–orbit coupling, which would split Hf 5d.", "The remaining notes are on the crystal's structure and ground state.", "A non-collinear magnetic order, of which none was calculated, may be lower.", "r²SCAN can give a metal moments that are too large, or that the real one lacks, and can choose the wrong order.", "r²SCAN's large moments on Mn made several metals' volumes over 5% too large in our tests."], "caution": "The crystal's structure or ground state is in some doubt; see the notes after the results.", "values": {"filled_shells": {"Hf 5d": {"electrons_per_atom": 3.2, "centre_eV": -1.85, "lower_mark_eV": -4.2, "upper_mark_eV": -0.4}, "Mn 3d": {"electrons_per_atom": 5.7, "centre_eV": -2.69, "lower_mark_eV": -4.0, "upper_mark_eV": -0.8}}, "states_at_the_fermi_level_per_eV_per_atom": 0.49, "mean_states_per_eV_per_atom_in_ranges_from_the_fermi_level": {"−1.5 to 0 eV": 1.04, "−0.3 to 0 eV": 0.69, "0 to 0.3 eV": 0.45, "0 to 1.5 eV": 1.0}, "shares_at_the_fermi_level_percent": {"Mn 3d": 46, "Hf 5d": 32, "the rest": 22}, "states_at_the_fermi_level_per_eV_per_atom_of_its_element": {"Hf 5d": 0.47, "Mn 3d": 0.34}}, "structure": {"cell": {"a": 5.154, "c": 8.262}, "sites": [["Hf", "4f", "1/3", "2/3", 0.0681], ["Mn", "2a", 0, 0, 0], ["Mn", "6h", 0.8289, 0.6578, 0.25]], "relaxed_in": "r²SCAN", "starting_structure": "a measured one from the Crystallography Open Database"}, "ground_state": {"method": "r²SCAN", "program": "our DFT code", "energy_above_hull_meV_per_atom": 0, "magnetic_order": "antiferromagnetic"}, "notes_on_the_results": {"notes": ["Within 1.5 eV of the Fermi level the density of states, per eV and atom and averaged over about 0.1 eV, is highest (1.66) at −0.60 eV. It stays above half of that from −1.13 to −0.23 eV. Within 1.5 eV of the Fermi level it is lowest (0.38) at +0.25 eV.", "The remaining notes are on the crystal's structure and ground state.", "Its volume ends 7% larger than in the measured structure from which it began, which is beyond the usual error.", "In its magnetic order, a distortion strains the crystal by up to 1.3% and shifts atoms by up to 0.06 Å, which is averaged out in the structure that is given."]}, "run_times": {"this_property": ["Our DFT code, r²SCAN single point with density of states (24 atoms, 140 k-points, 832-point k-mesh for the density of states, spin-polarised): 2.9 min on 16 vCPUs (AMD EPYC)."]}}